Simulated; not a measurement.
{"formula": "CsClO4", "space_group": "F-43m", "property": "dielectric response", "method": {"name": "r²SCAN perturbation theory, at 0 K", "program": "dft", "known_error": "In our tests against measurements, in r²SCAN, electronic permittivities of main-group and closed-shell compounds were typically 4% too high (65 crystals), and static ones under 20 were 4% off (85, mostly measured at room temperature)."}, "notes": ["The indices and the reflectance, at normal incidence, hold well below the gap and above the vibrations, and the polarisability is by Clausius and Mossotti's relation.", "Tensors have x along a and y in the plane of a and b, and a Born tensor is that of the atom at its site's listed position, with a row for each direction of the field.", "The listed frequencies are harmonic, at Γ and transverse, with each degenerate set given once. Stability away from Γ wasn't calculated.", "The static permittivity is for a cell that keeps its shape, so it leaves out any part from a piezoelectric strain.", "The remaining notes are on the crystal's structure and ground state.", "A real form can lie above another if it is made at high pressure or temperature. DFT can also misrank two forms, as r²SCAN puts rutile above anatase, and hcp Co above bcc.", "The gap in r²SCAN is typically 20 to 30% too narrow, by our tests."], "caution": "The crystal's structure or ground state is in some doubt; see the notes after the results.", "structure": {"cell": {"a": 7.895}, "sites": [["Cs", "4a", 0, 0, 0], ["Cl", "4b", 0.5, 0.5, 0.5], ["O", "16e", 0.3939, 0.3939, 0.3939]], "relaxed_in": "r²SCAN", "starting_structure": "a calculated one from the Materials Project"}, "values": {"static_permittivity": 4.64, "electronic_permittivity": 2.11, "ionic_permittivity": 2.53, "refractive_index": 1.45, "principal_refractive_indices": [1.452, 1.452, 1.452], "birefringence": 0.0, "reflectance_below_the_gap": 0.034, "electronic_polarisability_Å3_per_formula_unit": 7.93, "static_permittivity_tensor": [[4.64, 0, 0], [0, 4.64, 0], [0, 0, 4.64]], "electronic_permittivity_tensor": [[2.11, 0, 0], [0, 2.11, 0], [0, 0, 2.11]], "born_charges_e": [{"site": "Cs", "mean": 1.31}, {"site": "Cl", "mean": 3.21}, {"site": "O", "mean": -1.13, "tensor": [[-1.13, -0.35, -0.35], [-0.35, -1.13, -0.35], [-0.35, -0.35, -1.13]]}], "infrared_active_frequencies_cm-1": [75, 620, 1101], "permittivity_that_each_adds": [2.28, 0.05, 0.2], "other_optical_frequencies_cm-1": [59, 458, 941], "highest_polar_longitudinal_frequency_cm-1": 1152}, "measured": ["Measured on CsClO4 (Pnma): refractive index 1.48 (at 589 nm).", "Measured on CsClO4 (Pnma): refractive index 1.479 (at 589 nm)."], "ground_state": {"method": "r²SCAN", "program": "dft", "energy_above_hull_meV_per_atom": 32, "magnetic_order": "none"}, "notes_on_the_results": {"notes": ["Of the 2.53 that the ions add to the mean permittivity, 2.28 comes from the vibration at 75 cm⁻¹ (kinetic energy 43% Cs, 37% O and 20% Cl). The polar vibrations' mean frequency, weighted by what each adds and taken over inverse squares, is 79 cm⁻¹.", "The lowest optical vibration's kinetic energy is 100% O, and the highest one's 56% O and 44% Cl.", "The remaining notes are on the crystal's structure and ground state.", "Another structure of this formula, one from the Materials Project in space group Pnma, lies 15 meV per atom below the crystal."]}, "run_times": {"this_property": ["r²SCAN DFPT Γ-point phonons, permittivity and Born charges with their ground state (6 atoms, 4×4×4 k-mesh, further k-points of its own for the field's response): 28 s on 4 vCPUs (Intel Xeon)."]}}